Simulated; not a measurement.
{"formula": "BaMo2O5(SeO3)2", "space_group": "Cmc2_1", "property": "Raman spectrum", "method": {"name": "harmonic modes at Γ, from force constants, Born charges and Raman tensors by perturbation theory in r²SCAN, with Placzek's formula for a powder's areas at 532 nm and 300 K, off resonance", "program": "The DFT code, with our own scripts for the modes, their symmetries and their areas", "known_error": "In our tests on 40 insulators, half of 110 measured Raman lines were met within 1.4%, and nine in ten within 7%; the line of largest area was the one that is measured strongest in 8 of 10 crystals (whose spectra we took from memory), and no efficiency was set against a measured one."}, "notes": ["Strongest means of largest area. Widths aren't calculated, and a narrow line may stand taller.", "Only a few kinds of bond are examined in naming a mode's motion, so it may also stretch others.", "Stability away from Γ wasn't calculated.", "The remaining notes are on the crystal's structure and ground state.", "The gap in r²SCAN is typically 20 to 30% too narrow, by our tests."], "caution": "Some of these results are doubtful; see the notes after them.", "structure": {"cell": {"a": 15.847, "b": 7.99, "c": 7.847}, "sites": [["Ba", "4a", 0, 0.2281, 0], ["Mo", "8b", 0.1082, 0.2661, 0.4886], ["Se", "8b", 0.2087, 0.0849, 0.1384], ["O", "4a", 0, 0.184, 0.4106], ["O", "8b", 0.0897, 0.2422, 0.7026], ["O", "8b", 0.0915, 0.4757, 0.4582], ["O", "8b", 0.1409, 0.2263, 0.2258], ["O", "8b", 0.1424, 0.0066, 0.9886], ["O", "8b", 0.2354, 0.2784, 0.5095]], "relaxed_in": "r²SCAN", "starting_structure": "a calculated one from the Materials Project"}, "values": {"lines_allowed_by_symmetry": 93, "strongest_line_cm-1": 969, "strongest_line_percent_of_area": 14, "strongest_line_efficiency_1e-9_per_cm_per_sr": 260, "total_efficiency_1e-9_per_cm_per_sr": 1800, "lines": [{"frequency_cm-1": 34, "symmetry": "B2", "area_percent_of_strongest": null, "kinetic_energy_and_motion": "O 82%"}, {"frequency_cm-1": 45, "symmetry": "A2", "area_percent_of_strongest": null, "kinetic_energy_and_motion": "O 78%"}, {"frequency_cm-1": 59, "symmetry": "A1", "area_percent_of_strongest": 15, "kinetic_energy_and_motion": "Ba 54%, Mo 25%"}, {"frequency_cm-1": 68, "symmetry": "A2", "area_percent_of_strongest": "<1", "kinetic_energy_and_motion": "Mo 33%, Se 27%, Ba 23%"}, {"frequency_cm-1": 70, "symmetry": "B2", "area_percent_of_strongest": 2, "kinetic_energy_and_motion": "Ba 79%"}, {"frequency_cm-1": 78, "symmetry": "B2", "area_percent_of_strongest": 5, "kinetic_energy_and_motion": "Ba 75%"}, {"frequency_cm-1": 79, "symmetry": "A2", "area_percent_of_strongest": 1, "kinetic_energy_and_motion": "O 37%, Ba 28%, Mo 21%"}, {"frequency_cm-1": 81, "symmetry": "A1", "area_percent_of_strongest": 9, "kinetic_energy_and_motion": "Ba 41%, O 27%, Mo 23%"}, {"frequency_cm-1": 89, "symmetry": "A1", "area_percent_of_strongest": 19, "kinetic_energy_and_motion": "Ba 72%"}, {"frequency_cm-1": 90, "symmetry": "A2", "area_percent_of_strongest": "<1", "kinetic_energy_and_motion": "O 43%, Se 26%, Mo 26%"}, {"frequency_cm-1": 90, "symmetry": "B1", "area_percent_of_strongest": 2, "kinetic_energy_and_motion": "Mo 38%, O 37%, Se 25%"}, {"frequency_cm-1": 99, "symmetry": "A2", "area_percent_of_strongest": 3, "kinetic_energy_and_motion": "Se 39%, O 30%, Mo 18%"}, {"frequency_cm-1": 102, "symmetry": "B1", "area_percent_of_strongest": 3, "kinetic_energy_and_motion": "Ba 34%, Se 31%, O 22%"}, {"frequency_cm-1": 102, "symmetry": "B2", "area_percent_of_strongest": 2, "kinetic_energy_and_motion": "O 52%, Se 24%, Mo 20%"}, {"frequency_cm-1": 107, "symmetry": "B1", "area_percent_of_strongest": "<1", "kinetic_energy_and_motion": "O 79%"}, {"frequency_cm-1": 108, "symmetry": "A1", "area_percent_of_strongest": 10, "kinetic_energy_and_motion": "Se 45%, O 41%"}, {"frequency_cm-1": 112, "symmetry": "B2", "area_percent_of_strongest": "<1", "kinetic_energy_and_motion": "O 40%, Se 39%"}, {"frequency_cm-1": 114, "symmetry": "B1", "area_percent_of_strongest": "<1", "kinetic_energy_and_motion": "O 44%, Mo 33%"}, {"frequency_cm-1": 122, "symmetry": "A2", "area_percent_of_strongest": "<1", "kinetic_energy_and_motion": "O 39%, Mo 25%, Ba 23%"}, {"frequency_cm-1": 123, "symmetry": "A1", "area_percent_of_strongest": 13, "kinetic_energy_and_motion": "O 90%"}, {"frequency_cm-1": 125, "symmetry": "B1", "area_percent_of_strongest": 7, "kinetic_energy_and_motion": "O 36%, Se 30%, Ba 22%"}, {"frequency_cm-1": 135, "symmetry": "B2", "area_percent_of_strongest": "<1", "kinetic_energy_and_motion": "O 43%, Mo 34%, Se 17%"}, {"frequency_cm-1": 151, "symmetry": "A1", "area_percent_of_strongest": 8, "kinetic_energy_and_motion": "Se 45%, O 42%"}, {"frequency_cm-1": 154, "symmetry": "A2", "area_percent_of_strongest": "<1", "kinetic_energy_and_motion": "Se 41%, O 37%, Mo 18%"}, {"frequency_cm-1": 159, "symmetry": "B1", "area_percent_of_strongest": 7, "kinetic_energy_and_motion": "Se 41%, O 40%, Mo 15%"}, {"frequency_cm-1": 161, "symmetry": "A1", "area_percent_of_strongest": 11, "kinetic_energy_and_motion": "O 58%, Se 33%"}, {"frequency_cm-1": 162, "symmetry": "B2", "area_percent_of_strongest": 2, "kinetic_energy_and_motion": "O 57%, Se 34%"}, {"frequency_cm-1": 168, "symmetry": "B2", "area_percent_of_strongest": 3, "kinetic_energy_and_motion": "O 70%, Se 22%"}, {"frequency_cm-1": 178, "symmetry": "A2", "area_percent_of_strongest": "<1", "kinetic_energy_and_motion": "O 53%, Mo 29%, Se 16%"}, {"frequency_cm-1": 182, "symmetry": "B1", "area_percent_of_strongest": 3, "kinetic_energy_and_motion": "O 57%, Se 28%"}, {"frequency_cm-1": 185, "symmetry": "A1", "area_percent_of_strongest": 8, "kinetic_energy_and_motion": "O 77%, Se 21%"}, {"frequency_cm-1": 198, "symmetry": "B1", "area_percent_of_strongest": 25, "kinetic_energy_and_motion": "O 81%, Mo 19%"}, {"frequency_cm-1": 204, "symmetry": "A2", "area_percent_of_strongest": 12, "kinetic_energy_and_motion": "O 65%, Mo 26%"}, {"frequency_cm-1": 212, "symmetry": "B2", "area_percent_of_strongest": "<1", "kinetic_energy_and_motion": "O 53%, Mo 29%, Se 15%"}, {"frequency_cm-1": 212, "symmetry": "B1", "area_percent_of_strongest": "<1", "kinetic_energy_and_motion": "O 58%, Mo 31%"}, {"frequency_cm-1": 228, "symmetry": "B1", "area_percent_of_strongest": 10, "kinetic_energy_and_motion": "O 67%, Mo 30%"}, {"frequency_cm-1": 229, "symmetry": "A1", "area_percent_of_strongest": 25, "kinetic_energy_and_motion": "O 76%, Mo 17%"}, {"frequency_cm-1": 233, "symmetry": "A1", "area_percent_of_strongest": 6, "kinetic_energy_and_motion": "O 47%, Se 27%, Mo 25%"}, {"frequency_cm-1": 248, "symmetry": "B2", "area_percent_of_strongest": 2, "kinetic_energy_and_motion": "O 68%, Se 17%"}, {"frequency_cm-1": 252, "symmetry": "A2", "area_percent_of_strongest": 5, "kinetic_energy_and_motion": "O 73%, Mo 15%"}, {"frequency_cm-1": 257, "symmetry": "A2", "area_percent_of_strongest": "<1", "kinetic_energy_and_motion": "O 78%, Mo 18%"}, {"frequency_cm-1": 257, "symmetry": "A1", "area_percent_of_strongest": 14, "kinetic_energy_and_motion": "O 79%, Mo 19%"}, {"frequency_cm-1": 278, "symmetry": "B2", "area_percent_of_strongest": 3, "kinetic_energy_and_motion": "O 82%"}, {"frequency_cm-1": 294, "symmetry": "A1", "area_percent_of_strongest": 5, "kinetic_energy_and_motion": "O 77%, Mo 22%"}, {"frequency_cm-1": 294, "symmetry": "B1", "area_percent_of_strongest": 3, "kinetic_energy_and_motion": "O 91%"}, {"frequency_cm-1": 296, "symmetry": "A2", "area_percent_of_strongest": 21, "kinetic_energy_and_motion": "O 90%"}, {"frequency_cm-1": 301, "symmetry": "B2", "area_percent_of_strongest": 1, "kinetic_energy_and_motion": "O 99%"}, {"frequency_cm-1": 328, "symmetry": "A2", "area_percent_of_strongest": "<1", "kinetic_energy_and_motion": "O 88%"}, {"frequency_cm-1": 329, "symmetry": "B2", "area_percent_of_strongest": "<1", "kinetic_energy_and_motion": "O 62%, Mo 36%"}, {"frequency_cm-1": 332, "symmetry": "A1", "area_percent_of_strongest": 12, "kinetic_energy_and_motion": "O 80%, Mo 19%"}, {"frequency_cm-1": 334, "symmetry": "B1", "area_percent_of_strongest": 2, "kinetic_energy_and_motion": "O 90%"}, {"frequency_cm-1": 349, "symmetry": "A1", "area_percent_of_strongest": 2, "kinetic_energy_and_motion": "O 92%"}, {"frequency_cm-1": 353, "symmetry": "B2", "area_percent_of_strongest": 2, "kinetic_energy_and_motion": "O 91%"}, {"frequency_cm-1": 362, "symmetry": "B1", "area_percent_of_strongest": "<1", "kinetic_energy_and_motion": "O 86%"}, {"frequency_cm-1": 365, "symmetry": "A1", "area_percent_of_strongest": 8, "kinetic_energy_and_motion": "O 86%"}, {"frequency_cm-1": 376, "symmetry": "A2", "area_percent_of_strongest": 3, "kinetic_energy_and_motion": "O 85%"}, {"frequency_cm-1": 392, "symmetry": "B2", "area_percent_of_strongest": 7, "kinetic_energy_and_motion": "O 89%"}, {"frequency_cm-1": 395, "symmetry": "A2", "area_percent_of_strongest": 10, "kinetic_energy_and_motion": "O 94%"}, {"frequency_cm-1": 395, "symmetry": "B1", "area_percent_of_strongest": 3, "kinetic_energy_and_motion": "O 95%"}, {"frequency_cm-1": 401, "symmetry": "A1", "area_percent_of_strongest": 13, "kinetic_energy_and_motion": "O 94%"}, {"frequency_cm-1": 415, "symmetry": "B2", "area_percent_of_strongest": "<1", "kinetic_energy_and_motion": "O 92%"}, {"frequency_cm-1": 431, "symmetry": "A2", "area_percent_of_strongest": 1, "kinetic_energy_and_motion": "O 89%"}, {"frequency_cm-1": 445, "symmetry": "B1", "area_percent_of_strongest": 4, "kinetic_energy_and_motion": "O 82%"}, {"frequency_cm-1": 450, "symmetry": "A1", "area_percent_of_strongest": 30, "kinetic_energy_and_motion": "O 91%"}, {"frequency_cm-1": 453, "symmetry": "B2", "area_percent_of_strongest": 4, "kinetic_energy_and_motion": "O 78%"}, {"frequency_cm-1": 466, "symmetry": "A1", "area_percent_of_strongest": 10, "kinetic_energy_and_motion": "O 83%, Mo 16%"}, {"frequency_cm-1": 475, "symmetry": "B2", "area_percent_of_strongest": 4, "kinetic_energy_and_motion": "O 82%"}, {"frequency_cm-1": 524, "symmetry": "A1", "area_percent_of_strongest": 7, "kinetic_energy_and_motion": "O 74%, Se 20%"}, {"frequency_cm-1": 526, "symmetry": "B1", "area_percent_of_strongest": 3, "kinetic_energy_and_motion": "O 81%, Se 17%"}, {"frequency_cm-1": 533, "symmetry": "A2", "area_percent_of_strongest": "<1", "kinetic_energy_and_motion": "O 80%, Se 18%"}, {"frequency_cm-1": 537, "symmetry": "B2", "area_percent_of_strongest": 3, "kinetic_energy_and_motion": "O 78%, Se 17%"}, {"frequency_cm-1": 567, "symmetry": "B1", "area_percent_of_strongest": 1, "kinetic_energy_and_motion": "O 90%; stretches Mo–O"}, {"frequency_cm-1": 580, "symmetry": "A2", "area_percent_of_strongest": 3, "kinetic_energy_and_motion": "O 89%; stretches Mo–O"}, {"frequency_cm-1": 661, "symmetry": "A2", "area_percent_of_strongest": 13, "kinetic_energy_and_motion": "O 85%; stretches Se–O"}, {"frequency_cm-1": 662, "symmetry": "A1", "area_percent_of_strongest": 15, "kinetic_energy_and_motion": "O 85%; stretches Se–O"}, {"frequency_cm-1": 672, "symmetry": "B2", "area_percent_of_strongest": 6, "kinetic_energy_and_motion": "O 86%; stretches Se–O"}, {"frequency_cm-1": 700, "symmetry": "B1", "area_percent_of_strongest": 14, "kinetic_energy_and_motion": "O 84%, Se 16%; stretches Se–O"}, {"frequency_cm-1": 703, "symmetry": "A1", "area_percent_of_strongest": 6, "kinetic_energy_and_motion": "O 84%, Se 16%; stretches Se–O"}, {"frequency_cm-1": 742, "symmetry": "B2", "area_percent_of_strongest": 2, "kinetic_energy_and_motion": "O 84%; stretches Se–O"}, {"frequency_cm-1": 745, "symmetry": "A2", "area_percent_of_strongest": 4, "kinetic_energy_and_motion": "O 85%; stretches Se–O"}, {"frequency_cm-1": 757, "symmetry": "B1", "area_percent_of_strongest": 2, "kinetic_energy_and_motion": "O 89%; stretches Mo–O and Se–O"}, {"frequency_cm-1": 827, "symmetry": "B1", "area_percent_of_strongest": 10, "kinetic_energy_and_motion": "O 91%; stretches Se–O"}, {"frequency_cm-1": 828, "symmetry": "A2", "area_percent_of_strongest": 4, "kinetic_energy_and_motion": "O 91%; stretches Se–O"}, {"frequency_cm-1": 830, "symmetry": "B2", "area_percent_of_strongest": 4, "kinetic_energy_and_motion": "O 91%; stretches Se–O"}, {"frequency_cm-1": 839, "symmetry": "A1", "area_percent_of_strongest": 68, "kinetic_energy_and_motion": "O 91%; stretches Se–O"}, {"frequency_cm-1": 895, "symmetry": "B1", "area_percent_of_strongest": "<1", "kinetic_energy_and_motion": "O 82%, Mo 17%; stretches Mo–O"}, {"frequency_cm-1": 907, "symmetry": "A1", "area_percent_of_strongest": 21, "kinetic_energy_and_motion": "O 83%, Mo 17%; stretches Mo–O"}, {"frequency_cm-1": 907, "symmetry": "A2", "area_percent_of_strongest": 1, "kinetic_energy_and_motion": "O 83%, Mo 17%; stretches Mo–O"}, {"frequency_cm-1": 934, "symmetry": "B2", "area_percent_of_strongest": 6, "kinetic_energy_and_motion": "O 84%, Mo 16%; stretches Mo–O"}, {"frequency_cm-1": 959, "symmetry": "A2", "area_percent_of_strongest": "<1", "kinetic_energy_and_motion": "O 92%; stretches Mo–O"}, {"frequency_cm-1": 961, "symmetry": "B1", "area_percent_of_strongest": 4, "kinetic_energy_and_motion": "O 92%; stretches Mo–O"}, {"frequency_cm-1": 964, "symmetry": "B2", "area_percent_of_strongest": 25, "kinetic_energy_and_motion": "O 91%; stretches Mo–O"}, {"frequency_cm-1": 969, "symmetry": "A1", "area_percent_of_strongest": 100, "kinetic_energy_and_motion": "O 91%; stretches Mo–O"}], "optical_modes_by_where_symmetry_allows_them": {"Raman": "23A2", "Raman and infrared": "24A1 + 22B1 + 24B2"}, "mean_electronic_permittivity": 3.73}, "ground_state": {"method": "r²SCAN", "program": "dft", "energy_above_hull_meV_per_atom": 0, "magnetic_order": "none"}, "notes_on_the_results": {"notes": ["Its lines under 50 cm⁻¹ aren't counted among the strongest, in the shares or in the efficiencies. They lie close to the laser's own line, and their areas go nearly as the inverse square of an unsure frequency. As calculated, and in percent of the strongest line above 50 cm⁻¹, those areas are 22 at 34 and 9 at 45 cm⁻¹.", "The line at 839 cm⁻¹ is 68% as strong as the strongest, so the calculation's error could make them change places.", "In the vibration at 969 cm⁻¹, with the largest move of an atom taken as 0.1 Å, the first-order changes of length include 0.00 to +0.11 Å for Mo–O (1.71 to 2.03 Å long, and changing most at 1.71) and −0.09 to 0.00 Å for Ba–O (2.73 to 3.24 Å long, and changing most at 2.79).", "For the three strongest lines above 50 cm⁻¹, the sites with at least 15% of the kinetic energy are: O3 (50%) and O2 (38%) in the A1 line at 969 cm⁻¹; O4 (37%), O5 (31%) and O6 (21%) in the A1 line at 839 cm⁻¹; O4 (24%), O6 (23%), O1 (23%) and O5 (21%) in the A1 line at 450 cm⁻¹. An element's sites are numbered in the structure's order.", "With a least direct gap of only 2.86 eV in r²SCAN, the Raman strengths are rough, and in our test a gap of 1.2 eV gave ZnO the wrong strongest line. They grow fast as a gap narrows, so any error in the gap shows in them, and a laser of 2.33 eV that is near the real gap, or above it, gives other strengths, by resonance.", "Polar modes are given at their transverse frequencies, with only the Raman area that is scattered within about 15 cm⁻¹ of those. Their longitudinal and oblique waves scatter at other frequencies, up to 986 cm⁻¹, and are left out of the lines, the total and the shares."]}, "run_times": {"this_property": ["r²SCAN DFPT Γ-point phonons, permittivity and Born charges with their ground state (32 atoms, 36 k-points, further k-points of its own for the field's response): 2.8 min on 16 vCPUs (AMD EPYC).", "r²SCAN DFPT Raman tensors and χ⁽²⁾ with their ground state (32 atoms, 3×3×3 k-mesh, further k-points of its own for the field's response): 2.2 min on 16 vCPUs (AMD EPYC).", "Together these used 80 vCPU-minutes."]}}